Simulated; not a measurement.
{"formula": "CaSi(BO3)2", "space_group": "R-3", "property": "point defect", "of": {"defect": "B on Si's site"}, "method": {"name": "HSE06 supercell at one k-point, with the atoms held where r²SCAN left them after a search in PBEsol, and corrected for its size", "program": "VASP 6.6.1, with our DFT code for the band gap and the permittivities, and pydefect 0.10.1 for the correction"}, "notes": ["Charges from +3 to −1 were calculated, in a supercell of 110 atoms whose images lie 10.6 Å apart. There, at one mean-value k-point, away from Γ, VASP relaxed 19 defect structures with PBEsol, and then, with r²SCAN, the best at each charge that the defect held. A relaxation stops, often at its first step in the second functional, once it is predicted to gain under 4 meV more in the first or 8 meV in the second, and that gain is counted. One that runs out of steps may have up to 50 meV left. The size correction (after Kumagai and Oba) uses a static permittivity of 7.3 to 9.0 by axis.", "This B has no valence electron left to give once the defect's charge is −1, so at +1 and +3 the further holes are on the host's atoms. Only the nearest neighbours are listed, so longer bonds may be left out.", "The remaining notes are on the crystal's structure and ground state.", "The gap in r²SCAN is typically 20 to 30% too narrow, by our tests."], "caution": "Some of these results are doubtful; see the notes after them.", "structure": {"cell": {"a": 4.616, "c": 15.314}, "sites": [["Ca", "3a", 0, 0, 0], ["Si", "3b", 0, 0, 0.5], ["B", "6c", 0, 0, 0.2307], ["O", "18f", 0.0102, 0.4048, 0.9016]], "relaxed_in": "r²SCAN", "starting_structure": "a calculated one from the Open Quantum Materials Database"}, "values": {"host_band_gap_eV": 7.85, "stable_charges": [3, 2, 1, -1], "transition_levels": [{"charges": "+3/+2", "above_valence_band_eV": 0.57, "below_conduction_band_eV": 7.28}, {"charges": "+2/+1", "above_valence_band_eV": 1.4, "below_conduction_band_eV": 6.46}, {"charges": "+1/-1", "above_valence_band_eV": 2.24, "below_conduction_band_eV": 5.61}]}, "ground_state": {"method": "r²SCAN", "program": "our DFT code", "energy_above_hull_meV_per_atom": 68, "magnetic_order": "none"}, "notes_on_the_results": {"notes": ["VASP then ran HSE06 on five of the defect's structures and on the perfect cell, with the atoms held. Those are the states that were stable in r²SCAN or might become so, and the hybrid hasn't tested any other charge. The valence-band top is the perfect cell's highest level, moved by r²SCAN's step from its k-point to the true top, and the gap of 7.9 eV is HSE06's by our DFT code.", "As the Fermi level rises through the gap, the defect's charge goes from +3 to +2, then +1, then −1. (+3/+2) lies 0.57 eV above the valence-band top and 7.28 eV below the conduction-band bottom. (+2/+1) lies 1.40 eV above the valence-band top and 6.46 eV below the conduction-band bottom. (+1/−1) lies 2.24 eV above the valence-band top and 5.61 eV below the conduction-band bottom. It takes more than one electron at once (negative U), and there the charge 0 lies 0.52 eV higher.", "Counting from the valence-band top, the study from r²SCAN's energies, in the same gap, has (+3/+2) at 0.51 eV; (+2/+1) at 1.56 eV; (+1/−1) at 2.15 eV.", "At a charge of −1, it has 4 O at 1.48 to 1.53 Å, where Si had 6 O at 1.79 Å (of which 2 O are now 2.92 to 2.96 Å away), and lies 0.7 Å off the site, and 2 O atoms have moved 0.7 Å away from the defect's site. At a charge of +1, it has 4 O at 1.46 to 1.52 Å, where Si had 6 O at 1.79 Å (of which 2 O are now 2.35 to 3.04 Å away), and lies 0.7 Å off the site, and one O atom has moved 1.1 Å towards the defect's site, and two O have formed a bond of 1.46 Å. At a charge of +2, with one unpaired electron and 62% of the atoms' spin on one O, it has 4 O at 1.45 to 1.57 Å, where Si had 6 O at 1.79 Å (of which 2 O are now 2.40 to 2.78 Å away), and lies 0.7 Å off the site, and one O atom has moved 1.3 Å towards the defect's site, and two O have formed a bond of 1.45 Å. At a charge of +3, it has 4 O at 1.40 to 1.95 Å, where Si had 6 O at 1.79 Å (of which 2 O are now 2.72 Å away), and lies 1.0 Å off the site, and one O atom has moved 1.5 Å off its site, and two O have formed a bond of 1.45 Å.", "At a charge of +3, HSE06 leaves a force of 1.3 eV/Å, net of any in the perfect cell, on an atom, so that state might gain up to some tenths of an eV by relaxing.", "In the study in r²SCAN, the last hole at a charge of +3 is bound hardly more deeply, if at all, than one that traps itself in the perfect crystal, which gains 0.94 eV with its self-interaction avoided. So it may belong or pass to the host, and that charge may not be stable. HSE06 often makes so wide a gap too narrow, by a few tenths of an eV or, in the widest, by over 2 eV, so levels may lie further from one edge or both than is given, and one just inside the true gap may be missed."], "on_the_method": {"known_error": "This sort of defect wasn't checked systematically, but donors' levels deeper than 0.1 eV were 0.3 eV from measured ones on average, and anion vacancies' 0.5 eV."}}, "run_times": {"this_property": ["Our DFT code, r²SCAN single point (10 atoms, 100 k-points): 5 s on 4 vCPUs (AMD EPYC).", "Our DFT code, HSE06 single point with band energies (10 atoms, 4×4×4 k-mesh, bands at 2 k-points): 29 s on 16 vCPUs (AMD EPYC).", "Our DFT code, r²SCAN single point with band energies (10 atoms, 200 k-points, bands at 4 k-points): 9 s on 4 vCPUs (AMD EPYC).", "Our DFT code, r²SCAN DFPT Γ-point phonons, permittivity and Born charges with their ground state (10 atoms, 100 k-points, further k-points of its own for the field's response): 13 s on 16 vCPUs (AMD EPYC).", "pydefect, finite-size charge corrections, 24 runs: 2 to 4 s each on 4 vCPUs, summing to 57 s.", "Its runs, timed or not, include those on the perfect crystal, and the semilocal search for the defect's structures."]}}